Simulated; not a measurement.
{"material": "amorphous SiO₂/largely crystalline HfO₂ with an oxide layer of 50% Ce and 50% Li", "family": "dipole layers between amorphous silica and largely crystalline hafnia", "design": {"dopant": "Li", "codopant": "Ce", "share": 50}, "added_cations_1e14_per_cm2": {"Ce": 3.63, "Li": 3.63}, "method": "Learned potentials made this structure. NEP89 quenched the two films, and PET-MAD relaxed them, and then, with every mass set to 25 u, melted the middle of the stack at 5000 K, held it at 3200 K for 4.5 ps, cooled it to 1400 K in 9 ps and then to 100 K, and relaxed it. r²SCAN at 500 eV (PAW, Γ point, dipole correction) then relaxed it for up to 12 steps, towards 0.12 eV/Å. Atoms tagged 0 stayed where the potentials put them, and those tagged 2 moved as one body. The undoped stacks' and crystalline oxides' values were calculated beforehand in the DFT code, with the same PAW files. A threshold shift is the vacuum step of a blank, which is the same stack with a layer of HfO₂, less this stack's.", "check_against_measurements": "This method missed its check: for six elements, differences between mean shifts were 0.32 V off, where 0.25 was allowed and predicting no change gives 0.44. That supports a large change's direction, and not its size. The other quantities are unchecked. No measured shift was compared for Ce. No measured shift was compared for Li.", "limits": "There is no silicon channel, gate metal or fixed charge, and the layer was put at the interface by hand. The potentials have no explicit long-range electrostatics. PET-MAD's energies favour large dipoles more than r²SCAN's do, so it probably exaggerates differences between layers. The slab's free faces can set its gap. The melt's height is fixed by an assumed volume for each oxide, which the added thickness mostly repeats.", "note": "This is one small glass. Its step scatters from glass to glass by 0.6 to 1.2 V, depending on the layer, so only the mean of many is a prediction. A state's shares are as the DFT code divides it among the atoms, and another division would give other shares.", "zero_of_the_shifts": "The blank only adds HfO₂ to HfO₂, which should shift nothing, yet its vacuum step lies 0.26 ± 0.05 V from that of the stack with no layer, for an unknown cause. So the zero of these shifts is unsure by about that much, and those from the blank were mostly more negative than the measured ones.", "threshold_shift_of_all_cells_V": {"mean": -0.729, "standard_error": 0.064, "cells": 121, "mean_from_the_stack_with_no_layer": -0.467}, "r2SCAN": {"vacuum_step_hafnia_less_silica_eV": -0.152, "slab_gap_eV": 1.483, "highest_filled_state_shares": {"O": 0.94, "Si": 0.0, "Hf": 0.06, "Li": 0.0, "Ce": 0.0}, "lowest_empty_state_shares": {"O": 0.04, "Si": 0.0, "Hf": 0.0, "Li": 0.0, "Ce": 0.96}, "threshold_shift_V": -1.677, "largest_force_left_eV_per_angstrom": 0.088, "dopants": {"Ce": {"effective_coordination_number": 5.2, "oxygen_bond_angstrom": 2.246, "share_of_its_oxygens_on_Si": 0.33, "share_of_its_oxygens_on_Hf": 0.67}, "Li": {"effective_coordination_number": 3.24, "oxygen_bond_angstrom": 1.969, "share_of_its_oxygens_on_Si": 0.31, "share_of_its_oxygens_on_Hf": 0.77}}, "Si_O_Si_bridges": 43, "oxygens_on_one_Si": 10, "O_O_bonds": 0}, "structure_from_the_learned_potentials": {"cell_angstrom": [10.5, 10.5, 28.0], "elements": "O O Si O O Si O O O O Si Si O Si O O Si Si Si O Si O O O Si Si O O O O Si Si O O O O Si O O O O O Si O Si Si O Si O O O O Si O O O O O O O O Si O Si Si Si O O Si O O O O O Hf O O O O O O Hf Hf Hf Hf O Hf Hf O O O O O O O Hf O Hf O O O O O O Hf O Hf Hf O O Hf O Hf O O O O O Hf Hf Hf O O Hf O O O Hf O O O Hf Hf O O Hf O O O O Hf Hf O O O Li O O Li O Li O Ce O Li Ce O O O O Ce Ce", "tags": "100111001101111001110010100101000110100000010100001100010110011111110101211221212111122111112222212112211222112221221111111122221112212212112222111111111111111111", "positions_angstrom": [[10.305, 5.678, 10.178], [4.109, 6.675, 7.139], [1.584, 4.051, 7.662], [8.36, 10.385, 12.17], [7.66, 5.677, 10.316], [1.33, 5.011, 10.561], [2.352, 7.379, 5.386], [8.678, 5.124, 7.279], [1.104, 4.022, 11.762], [8.887, 3.544, 9.4], [1.629, 8.667, 6.107], [8.456, 4.889, 13.415], [7.852, 0.658, 14.784], [2.039, 9.246, 9.111], [5.961, 9.27, 11.786], [1.655, 8.47, 7.733], [7.398, 9.168, 8.195], [2.029, 7.674, 11.566], [7.168, 10.111, 11.104], [1.026, 7.516, 12.772], [3.836, 0.393, 5.964], [2.869, 3.189, 7.194], [6.877, 5.2, 13.298], [0.127, 3.354, 7.498], [5.382, 5.7, 12.915], [7.943, 5.652, 5.915], [7.91, 9.407, 5.095], [1.235, 8.492, 10.307], [6.96, 10.434, 7.275], [3.648, 9.407, 9.38], [5.672, 6.67, 7.559], [6.789, 10.482, 5.654], [5.194, 10.15, 5.414], [1.826, 0.385, 9.065], [1.414, 9.238, 14.999], [5.534, 3.272, 6.321], [8.906, 0.046, 13.697], [0.074, 8.82, 5.619], [6.182, 8.06, 8.255], [6.534, 6.389, 6.228], [7.602, 4.289, 5.043], [2.514, 9.981, 5.712], [3.943, 3.288, 5.965], [4.14, 1.58, 10.108], [9.007, 8.393, 5.821], [4.748, 8.695, 12.74], [3.984, 0.674, 7.57], [2.973, 6.073, 6.133], [8.116, 2.613, 6.946], [3.692, 1.853, 5.21], [2.712, 2.313, 12.965], [1.843, 4.277, 9.234], [9.042, 3.619, 7.794], [3.614, 4.779, 5.311], [7.008, 1.477, 5.01], [5.24, 5.704, 11.265], [8.846, 6.849, 5.268], [2.321, 6.242, 10.86], [8.959, 4.218, 11.987], [8.65, 8.45, 7.42], [5.913, 5.393, 8.527], [3.496, 0.545, 9.085], [6.636, 0.989, 10.48], [8.969, 4.755, 10.482], [5.511, 2.09, 10.87], [6.149, 5.066, 10.097], [9.318, 6.134, 13.927], [6.015, 3.467, 10.184], [7.038, 2.917, 5.78], [7.83, 9.399, 9.748], [1.665, 5.462, 6.884], [5.409, 2.203, 12.458], [0.494, 5.966, 22.984], [8.953, 9.003, 14.347], [2.796, 6.559, 17.751], [8.134, 7.708, 20.975], [5.414, 0.712, 21.17], [3.417, 4.558, 16.629], [8.178, 2.456, 22.929], [3.164, 10.484, 16.815], [0.488, 2.467, 22.989], [3.004, 0.785, 18.77], [1.139, 0.31, 16.12], [0.092, 7.787, 14.541], [10.07, 7.72, 18.22], [0.487, 9.469, 22.99], [6.886, 4.207, 22.556], [6.267, 7.574, 18.731], [4.66, 7.738, 17.605], [2.444, 2.693, 18.374], [10.319, 0.809, 13.835], [1.514, 7.913, 18.336], [8.134, 4.205, 20.971], [8.178, 9.453, 22.935], [5.413, 4.212, 21.166], [1.636, 7.718, 22.561], [0.163, 0.714, 21.173], [1.513, 3.595, 16.82], [2.884, 7.724, 20.974], [9.878, 9.787, 16.815], [6.804, 9.335, 19.472], [8.134, 0.704, 20.977], [5.413, 7.715, 21.168], [10.307, 1.946, 16.743], [9.728, 0.716, 18.478], [0.161, 7.717, 21.174], [4.298, 2.463, 21.456], [6.884, 7.708, 22.559], [4.467, 10.006, 19.262], [10.265, 7.041, 16.323], [1.634, 0.717, 22.564], [8.183, 5.952, 22.93], [9.549, 2.462, 21.458], [1.161, 0.316, 18.294], [5.737, 2.46, 22.984], [2.929, 9.469, 22.934], [4.652, 2.084, 19.325], [6.925, 2.865, 18.451], [6.289, 0.638, 19.196], [4.028, 8.927, 15.885], [7.858, 9.478, 16.238], [5.718, 2.912, 15.937], [5.233, 7.261, 13.368], [8.35, 4.369, 18.856], [2.885, 4.215, 20.97], [2.934, 5.967, 22.925], [2.932, 2.47, 22.932], [9.551, 5.961, 21.458], [7.754, 0.574, 17.623], [9.467, 6.047, 19.304], [6.694, 5.552, 18.683], [9.547, 9.464, 21.461], [6.883, 0.707, 22.561], [4.102, 5.764, 19.225], [5.741, 5.961, 22.98], [4.301, 5.964, 21.452], [8.824, 4.29, 16.953], [0.163, 4.212, 21.172], [9.605, 9.408, 19.371], [1.026, 4.45, 15.012], [1.639, 4.215, 22.559], [4.297, 9.464, 21.459], [5.736, 9.46, 22.987], [2.884, 0.721, 20.977], [2.959, 7.188, 15.822], [10.128, 7.534, 9.609], [4.303, 4.782, 13.668], [2.11, 2.032, 15.445], [9.786, 5.307, 15.685], [1.293, 5.157, 18.026], [3.081, 5.554, 14.92], [3.416, 8.412, 11.855], [0.746, 2.907, 13.56], [7.858, 7.88, 17.498], [1.602, 4.121, 19.593], [7.863, 2.576, 16.108], [8.772, 3.593, 14.353], [9.505, 2.562, 19.359], [5.935, 9.465, 16.148], [4.344, 9.624, 13.981], [4.229, 2.527, 14.24], [4.966, 4.002, 18.128]]}, "structure_after_r2SCAN": {"cell_angstrom": [10.5, 10.5, 28.0], "elements": "O O Si O O Si O O O O Si Si O Si O O Si Si Si O Si O O O Si Si O O O O Si Si O O O O Si O O O O O Si O Si Si O Si O O O O Si O O O O O O O O Si O Si Si Si O O Si O O O O O Hf O O O O O O Hf Hf Hf Hf O Hf Hf O O O O O O O Hf O Hf O O O O O O Hf O Hf Hf O O Hf O Hf O O O O O Hf Hf Hf O O Hf O O O Hf O O O Hf Hf O O Hf O O O O Hf Hf O O O Li O O Li O Li O Ce O Li Ce O O O O Ce Ce", "tags": "100111001101111001110010100101000110100000010100001100010110011111110101211221212111122111112222212112211222112221221111111122221112212212112222111111111111111111", "positions_angstrom": [[10.263, 5.667, 10.2], [4.109, 6.675, 7.139], [1.584, 4.051, 7.662], [8.364, 10.274, 12.143], [7.642, 5.64, 10.338], [1.302, 5.014, 10.549], [2.352, 7.379, 5.386], [8.678, 5.124, 7.279], [1.09, 4.059, 11.774], [8.878, 3.514, 9.389], [1.629, 8.667, 6.107], [8.378, 4.696, 13.377], [7.722, 0.418, 14.722], [2.006, 9.239, 9.116], [5.948, 9.176, 11.777], [1.655, 8.47, 7.733], [7.398, 9.168, 8.195], [2.008, 7.626, 11.536], [7.142, 10.039, 11.104], [0.942, 7.376, 12.675], [3.836, 0.393, 5.964], [2.869, 3.189, 7.194], [6.797, 5.002, 13.272], [0.127, 3.354, 7.498], [5.327, 5.577, 12.886], [7.943, 5.652, 5.915], [7.91, 9.407, 5.095], [1.207, 8.511, 10.33], [6.96, 10.434, 7.275], [3.619, 9.399, 9.39], [5.672, 6.67, 7.559], [6.789, 10.482, 5.654], [5.194, 10.15, 5.414], [1.806, 0.382, 9.055], [1.336, 9.054, 14.903], [5.534, 3.272, 6.321], [8.851, -0.159, 13.7], [0.074, 8.82, 5.619], [6.182, 8.06, 8.255], [6.534, 6.389, 6.228], [7.602, 4.289, 5.043], [2.514, 9.981, 5.712], [3.943, 3.288, 5.965], [4.128, 1.569, 10.088], [9.007, 8.393, 5.821], [4.752, 8.577, 12.737], [3.984, 0.674, 7.57], [2.973, 6.073, 6.133], [8.116, 2.613, 6.946], [3.692, 1.853, 5.21], [2.599, 2.185, 12.874], [1.808, 4.244, 9.238], [9.042, 3.619, 7.794], [3.614, 4.779, 5.311], [7.008, 1.477, 5.01], [5.195, 5.624, 11.24], [8.846, 6.849, 5.268], [2.323, 6.24, 10.757], [8.913, 4.074, 11.94], [8.65, 8.45, 7.42], [5.913, 5.393, 8.527], [3.473, 0.53, 9.078], [6.605, 0.912, 10.478], [8.95, 4.711, 10.478], [5.504, 2.047, 10.861], [6.137, 5.015, 10.086], [9.238, 5.947, 13.869], [6.039, 3.409, 10.158], [7.038, 2.917, 5.78], [7.84, 9.341, 9.756], [1.665, 5.462, 6.884], [5.384, 2.15, 12.444], [0.36, 5.693, 22.87], [8.9, 8.783, 14.276], [2.652, 6.324, 17.63], [8.0, 7.434, 20.862], [5.28, 0.439, 21.057], [3.3, 4.32, 16.495], [8.044, 2.182, 22.816], [3.054, 10.304, 16.697], [0.354, 2.193, 22.876], [2.894, 0.538, 18.666], [1.017, 0.139, 15.983], [0.053, 7.576, 14.495], [9.968, 7.43, 18.188], [0.353, 9.195, 22.877], [6.752, 3.933, 22.443], [6.164, 7.335, 18.606], [4.544, 7.421, 17.464], [2.346, 2.468, 18.243], [10.246, 0.621, 13.908], [1.409, 7.675, 18.278], [8.0, 3.931, 20.858], [8.044, 9.179, 22.822], [5.279, 3.938, 21.053], [1.502, 7.444, 22.448], [0.029, 0.441, 21.06], [1.333, 3.343, 16.74], [2.75, 7.45, 20.861], [9.758, 9.656, 16.684], [6.698, 9.07, 19.386], [8.0, 0.43, 20.864], [5.279, 7.442, 21.055], [10.217, 1.807, 16.665], [9.633, 0.468, 18.411], [0.027, 7.443, 21.061], [4.164, 2.189, 21.343], [6.75, 7.434, 22.446], [4.334, 9.716, 19.137], [10.186, 6.845, 16.268], [1.5, 0.443, 22.451], [8.049, 5.678, 22.817], [9.415, 2.188, 21.345], [1.051, 0.108, 18.169], [5.603, 2.187, 22.87], [2.795, 9.195, 22.821], [4.544, 1.815, 19.198], [6.793, 2.639, 18.284], [6.163, 0.35, 19.081], [3.935, 8.725, 15.857], [7.762, 9.256, 16.193], [5.614, 2.729, 15.833], [5.256, 7.144, 13.342], [8.184, 4.118, 18.768], [2.751, 3.941, 20.857], [2.8, 5.694, 22.812], [2.798, 2.196, 22.819], [9.417, 5.687, 21.344], [7.675, 0.351, 17.559], [9.35, 5.763, 19.207], [6.539, 5.317, 18.607], [9.413, 9.19, 21.348], [6.749, 0.434, 22.448], [3.918, 5.476, 19.095], [5.607, 5.687, 22.867], [4.167, 5.69, 21.339], [8.687, 4.086, 16.863], [0.029, 3.938, 21.059], [9.501, 9.144, 19.254], [0.936, 4.279, 14.92], [1.505, 3.941, 22.446], [4.163, 9.191, 21.346], [5.602, 9.186, 22.874], [2.75, 0.448, 20.864], [2.788, 7.004, 15.706], [9.898, 7.629, 10.054], [4.198, 4.699, 13.608], [1.994, 1.865, 15.315], [9.673, 5.135, 15.65], [1.146, 4.926, 17.905], [2.875, 5.357, 14.831], [3.397, 8.334, 11.875], [0.644, 2.768, 13.455], [7.782, 7.629, 17.408], [1.484, 3.9, 19.484], [7.774, 2.343, 16.044], [8.695, 3.378, 14.277], [9.362, 2.316, 19.246], [5.82, 9.313, 16.289], [4.361, 9.475, 14.0], [4.111, 2.46, 14.195], [4.794, 3.755, 18.003]]}, "run_times": ["melt and quench of 2 cells with the learned potential PET-MAD, 64 runs (162 atoms): 2,129 to 5,358 s each on 4 vCPUs (AMD EPYC, Intel Xeon).", "r²SCAN relaxation, 128 runs (162 atoms): 332 to 5,263 s each on 16 vCPUs (AMD EPYC, Intel Xeon).", "HSE06 single point, 4 runs (162 atoms): 456 to 1,578 s each on 16 vCPUs (AMD EPYC, Intel Xeon)."]}